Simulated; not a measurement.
{"molecule": "YMeCl2", "what": "The cross section and rate for the ionisation of dichloro(methyl)yttrium by electrons, with its polarisability, in the gas", "formula": "CH3Cl2Y", "ligands": {"Me": "methyl"}, "about": "Each species is calculated as one molecule in vacuum, in its lowest form found. Molecules are chosen to fill series, and some have never been made.", "series": ["The ions of MMeCl2, in the gas", "The ions of YCl2X, in the gas", "The ions of YMe₃₋ₙClₙ, in the gas"], "method": {"structure": "The lowest form found of the neutral, a singlet, from starts that the learned potential OrbMol-v2 proposed. It was relaxed in ωB97X-D3(BJ), in PySCF.", "cross_section": "The binary-encounter-Bethe (BEB) model of Kim and Rudd (Phys. Rev. A 50, 3954), a formula with no fitted constant, on the binding and kinetic energies of Hartree–Fock orbitals from PySCF 2.15.1. Those are in def2-TZVP. The level with the largest share (100%) of the orbital that ωB97X-D3(BJ)'s ion lacks is moved to ωB97M-V's vertical ionisation energy, as is any that lies above that, and the others keep Hartree–Fock's energies, which are often too deep. The rates depend strongly on those levels, so they're rougher than the peak. It's the total over all the ions that a collision gives, but leaves out excitation followed by autoionisation. Orbitals of like energies are listed together. Atoms beyond Ne have that basis uncontracted, and SBKJC core potentials, after Huo and Kim (Chem. Phys. Lett. 319, 576). Ionisation from those cores is left out.", "on_G₀W₀'s_levels": "The same sum, on ωB97X-D3(BJ)'s orbitals in that basis, with their binding energies from PySCF's G₀W₀ (density-fitted, by analytic continuation), and with no level moved. Each estimates a band of the photoelectron spectrum, without spin–orbit coupling, though beyond about 20 eV a real band often breaks up into satellites. Levels that DFT puts deeper than 40 eV only keep DFT's energies, and are marked so. A level's make-up is Löwdin's, in the free atoms' orbitals.", "dipole_and_polarisability": "ωB97M-V without its VV10 term, in PySCF, with all electrons in x2c-TZVPPall and diffuse functions. The polarisability is the electronic part alone, from the dipole in small static fields."}, "checks_against_measurements": ["On 1 measured peak cross section of a transition metal's compound, BEB on Hartree–Fock's levels is off by 0.30 Å² (2.0%), but that is too few to judge. BEB on G₀W₀'s levels is off by 9.7%.", "The rates, and the cross sections away from the peak, aren't checked.", "On 23 measured first photoelectron bands of transition metals' compounds (mostly closed shells), G₀W₀ is off by a mean of 0.25 eV (2.6%) and at most 0.7 eV, which passes the limit of 5% that was set beforehand. Their deeper levels aren't checked.", "On 16 measured polarisabilities (of hydrides, halides, three metallocenes and OsO4), ωB97M-V is off by a mean of 0.31 Å³ (3.6%), which passes the limit of 6% that was set beforehand, as do its trends. It had no case like this one, so this counts as unchecked."], "vertical_ionisation_energy_eV": {"ωB97M-V": 9.59, "PBE0-D3(BJ)": 9.39, "r²SCAN-D4": 9.2, "B2GP-PLYP-D3(BJ)": 9.47, "CCSD(T)": 9.55}, "Hartree–Fock_orbitals_[binding_eV,kinetic_eV,electrons]": [[10.3, 29.5, 2, "moved to the ionisation energy"], [12.2, 22.3, 4], [12.4, 21.6, 4], [12.8, 25.1, 2], [13.4, 23.4, 2], [14.5, 24.5, 4], [24.5, 32.7, 2], [28.2, 17.0, 2], [28.5, 15.2, 2], [36.9, 35.5, 6], [62.0, 24.4, 2], [304.2, 435.9, 2]], "BEB_cross_section_Å²": {"10 eV": 0.0605, "12 eV": 0.375, "15 eV": 2.2, "20 eV": 5.7, "30 eV": 9.87, "50 eV": 13.1, "70 eV": 13.6, "100 eV": 13.0, "200 eV": 10.1, "500 eV": 5.8, "1000 eV": 3.49}, "its_peak": {"eV": 70, "Å²": 13.6}, "BEB_rate_coefficient_for_Maxwellian_electrons_m³_per_s": {"kT = 2 eV": {"value": 3.3e-16, "with_the_methods'_highest_and_lowest_ionisation_energies": [3.3e-16, 3.8e-16]}, "kT = 3 eV": {"value": 2.9e-15, "with_the_methods'_highest_and_lowest_ionisation_energies": [2.9e-15, 3.1e-15]}, "kT = 5 eV": {"value": 1.9e-14, "with_the_methods'_highest_and_lowest_ionisation_energies": [1.9e-14, 2e-14]}, "kT = 10 eV": {"value": 1e-13, "with_the_methods'_highest_and_lowest_ionisation_energies": [1e-13, 1e-13]}}, "on_G₀W₀'s_levels": {"G₀W₀_levels_[binding_eV,kinetic_eV,electrons,make-up]": [[9.6, 30.2, 2, "71% C 2p"], [11.6, 22.6, 4, "96% Cl 3p"], [11.8, 21.9, 4, "88% Cl 3p"], [12.1, 25.3, 2, "87% Cl 3p"], [12.6, 23.6, 2, "86% Cl 3p"], [13.7, 25.0, 4, "56% C 2p, 38% H 1s"], [21.5, 33.5, 2, "50% C 2s, 41% H 1s"], [23.9, 16.0, 4, "89% Cl 3s"], [33.6, 35.7, 6, "97% Y 4p"], [55.0, 24.5, 2, "98% Y 4s", "DFT's"], [278.4, 435.5, 2, "99% C 1s", "DFT's"]], "BEB_cross_section_Å²": {"10 eV": 0.0564, "12 eV": 0.496, "15 eV": 2.91, "20 eV": 6.66, "30 eV": 11.2, "50 eV": 14.6, "70 eV": 15.1, "100 eV": 14.3, "200 eV": 11.0, "500 eV": 6.29, "1000 eV": 3.77}, "its_peak": {"eV": 67, "Å²": 15.1}, "BEB_rate_coefficient_for_Maxwellian_electrons_m³_per_s": {"kT = 2 eV": 4.2e-16, "kT = 3 eV": 3.6e-15, "kT = 5 eV": 2.3e-14, "kT = 10 eV": 1.1e-13}, "agreement": "Its first level, at 9.62 eV, is within 1% of ωB97M-V's vertical ionisation energy. Its peak is 11% above that on Hartree–Fock's levels, and its rate at kT = 3 eV is 24% above theirs."}, "in_ωB97M-V": {"dipole_moment_D": 1.2, "mean_polarisability_Å³": 12.0}, "atoms_in_ωB97X-D3(BJ)_Å": "Y 0.000 0.000 0.000; C -1.879 0.558 1.235; H -2.098 -0.159 2.036; H -2.776 0.593 0.600; H -1.803 1.550 1.699; Cl 1.017 1.815 -1.302; Cl 0.724 -2.341 0.122", "run_times": ["ωB97X-D3(BJ) relaxations of a neutral species, with its vibrations, and its single points in four functionals and with spin–orbit coupling, and its ions at that structure, its Hartree–Fock orbitals and its dipole in small fields, in PySCF (7 atoms): 489 s on 4 vCPUs (AMD EPYC).", "ωB97X-D3(BJ) single points of a neutral and its cation, with the neutral's Hartree–Fock orbitals and G0W0 levels, in PySCF (7 atoms): 53 s on 4 vCPUs (Intel Xeon)."]}